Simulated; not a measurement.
{"material": "amorphous In₆₄Sn₃₁Zn₅ oxide", "family": "amorphous oxide semiconductors", "design": {"base": "In", "second": "Sn", "second_percent": 31, "third": "Zn", "third_percent": 5, "fourth": null, "fourth_percent": 0}, "nominal_atomic_percent": {"In": 24.33, "O": 61.98, "Sn": 11.79, "Zn": 1.9}, "method": "One cell of this glass, which learned potentials quenched from the melt and DFT then relaxed. One cell's values scatter about the glass's. Springs kept the hot anions from pairing. So fast a quench leaves more disorder than a real glass has, and the composition may really crystallise or unmix. VASP then calculated the cells in r²SCAN+rVV10 at one k-point, without spin. A cell counts as relaxed if no force is over 0.15 eV/Å. A learned potential proposes how the ions follow a strain or a field, and directions in which it slides are pinned. That can leave one cell's modulus a fifth too high. The moduli are Voigt's averages, an upper bound. Neighbours are counted within 1.32 times the cation's usual distance to its three nearest anions, and their means are over the cations. The mean bond length averages each kind of bond's median. The formation energy is from the elements' crystals and molecules, whose runs had their own cutoff and k-meshes, with no correction. The electrons' responses are plain r²SCAN's. ε∞ is from our DFT code, by perturbation theory on a 3×3×3 mesh, with the cells as VASP had relaxed them. The ions' part of κ is VASP's, with Born charges from a finite field at one k-point. The spectrum is VASP's, of independent electrons on a 3×3×3 mesh, with the empty bands raised by HSE06's shift. Tauc's line is fitted where α is 30,000 to 200,000 per cm, and no gap is given where it ends well below the cells' lowest transitions. The index is at 633 nm, from our DFT code's ε∞, with that spectrum's dispersion.", "check_against_measurements": {"summary": "Against measurements on dense films and bulk glasses of oxides and oxynitrides, this method's mean error, and its root-mean-square error in a change, were: density 1% low and 5% (45 cases); Young's modulus 18% low and 21% (29 cases); index 1% high and 3% (34 cases); dielectric constant κ 3% low and 37% (76 cases); Tauc gap 13% low and 23% (31 cases, and 1 with no value). Over amorphous materials of all sorts, they were 1% high and 2% for 50 bond lengths, and 1% high and 13% for 53 coordination numbers. No formation energy or thermal conductivity was compared. Those cases had ε∞ from VASP's finite field at one k-point, so the index and κ with our DFT code's ε∞ haven't been compared with measurements.", "properties": {"density": {"bar": "met", "least_change_taken_as_resolved": "12%"}, "Young's modulus": {"bar": "missed, with an error in a change of 21% (23% among films), against a bar of 11% and 64% for predicting no change", "least_change_taken_as_resolved": "26%"}, "refractive index": {"bar": "missed, with an error in a change of 4.1% among films, against a bar of 3.5% and 19% for predicting no change", "least_change_taken_as_resolved": "7%"}, "dielectric constant κ": {"bar": "missed, with an error in a change of 37% (45% among films), against a bar of 15% and 90% for predicting no change", "least_change_taken_as_resolved": "57%"}, "mean bond length": {"bar": "missed, with an error in a change of 2.7% among films, against a bar of 2% and 22% for predicting no change", "least_change_taken_as_resolved": "4%"}, "mean coordination number": {"bar": "missed, with an error in a change of 13% (15% among films), against a bar of 10% and 69% for predicting no change", "least_change_taken_as_resolved": "17%"}}}, "atoms_in_the_cell": {"In": 24, "O": 62, "Sn": 12, "Zn": 2}, "density_g_per_cm3": 6.708, "youngs_modulus_gpa": 86.215, "mean_coordination": 5.658, "mean_bond_length_angstrom": 2.118, "formation_energy_ev_per_atom": -1.746, "static_dielectric_constant": 16.938, "refractive_index": 2.179, "bulk_modulus_gpa": 110.192, "shear_modulus_gpa": 31.475, "electronic_dielectric_constant": 4.441, "hse06_gap_between_levels_at_gamma_ev": 2.034, "failures": [], "structure_from_the_learned_potential": {"cubic_cell_side_angstrom": 10.959, "positions_angstrom": {"In": [[5.425, 3.982, 1.353], [1.218, 7.951, 5.433], [10.624, 4.646, 5.245], [10.289, 5.192, 8.216], [3.273, 4.91, 4.471], [6.536, 2.287, 9.162], [3.3, 5.447, 7.731], [8.276, 5.096, 0.118], [8.505, 2.866, 6.522], [8.026, 1.405, 2.715], [8.865, 7.41, 5.167], [8.359, 4.498, 3.207], [5.75, 9.799, 0.408], [1.495, 2.452, 3.009], [4.741, 2.201, 6.617], [5.39, 6.859, 9.698], [4.414, 7.884, 5.842], [2.023, 4.779, 10.532], [0.783, 10.813, 0.041], [1.845, 9.436, 2.727], [1.599, 2.687, 7.703], [10.467, 2.698, 0.341], [6.705, 5.574, 6.618], [9.149, 9.333, 1.878]], "O": [[9.117, 3.1, 4.522], [7.399, 6.312, 9.636], [5.034, 5.832, 5.024], [5.038, 7.956, 3.319], [1.982, 2.759, 9.836], [10.039, 7.117, 8.91], [9.914, 6.426, 0.989], [6.174, 0.601, 7.379], [6.44, 3.417, 6.85], [8.876, 3.11, 1.656], [7.944, 8.283, 3.281], [1.963, 7.077, 3.099], [0.864, 1.459, 1.322], [7.715, 7.491, 7.037], [0.695, 9.279, 9.486], [3.038, 9.03, 1.154], [5.07, 6.578, 7.602], [7.58, 5.833, 4.676], [8.392, 9.997, 8.183], [2.584, 0.467, 3.165], [8.995, 8.727, 10.717], [4.005, 5.371, 2.133], [0.871, 1.29, 4.902], [3.446, 3.004, 3.601], [6.659, 3.696, 10.667], [6.983, 5.367, 1.908], [1.414, 5.064, 8.523], [0.195, 9.167, 1.25], [1.029, 9.917, 6.394], [2.668, 10.933, 10.011], [0.555, 0.84, 8.344], [5.4, 0.504, 10.101], [10.819, 3.436, 6.928], [5.007, 10.554, 2.355], [9.077, 9.426, 5.577], [4.536, 2.645, 8.736], [9.192, 0.838, 6.408], [3.885, 5.428, 9.842], [7.389, 10.443, 1.645], [4.473, 0.902, 4.997], [9.924, 4.25, 10.065], [2.977, 9.184, 4.751], [1.519, 6.663, 0.415], [0.236, 9.17, 3.999], [4.051, 2.33, 1.08], [6.236, 8.855, 9.383], [10.675, 6.648, 6.023], [2.859, 0.956, 7.14], [6.218, 2.525, 2.786], [8.477, 2.202, 8.573], [3.168, 3.724, 6.496], [0.995, 4.097, 1.332], [7.175, 0.273, 4.397], [8.727, 4.903, 6.9], [6.071, 9.141, 5.526], [2.684, 6.605, 6.019], [9.992, 5.814, 3.546], [1.266, 4.431, 3.934], [9.865, 0.753, 10.562], [9.694, 0.216, 3.041], [5.332, 7.709, 0.63], [3.651, 9.239, 7.694]], "Sn": [[7.481, 10.441, 6.297], [6.36, 9.565, 3.507], [3.651, 1.667, 10.227], [9.587, 0.56, 8.585], [4.505, 1.419, 2.991], [10.369, 10.821, 4.918], [10.843, 7.755, 10.643], [1.956, 10.226, 8.195], [0.55, 5.862, 2.216], [3.734, 7.315, 1.807], [2.592, 0.152, 5.254], [8.18, 8.073, 8.925]], "Zn": [[5.194, 10.192, 8.393], [6.186, 6.418, 3.434]]}}, "structure_relaxed_by_dft": {"cubic_cell_side_angstrom": 10.949, "positions_angstrom": {"In": [[5.396, 4.002, 1.33], [1.218, 7.915, 5.441], [10.614, 4.631, 5.225], [10.299, 5.216, 8.186], [3.273, 4.919, 4.46], [6.519, 2.272, 9.155], [3.312, 5.402, 7.734], [8.271, 5.063, 0.104], [8.499, 2.86, 6.529], [8.038, 1.43, 2.742], [8.864, 7.405, 5.152], [8.338, 4.504, 3.193], [5.772, 9.812, 0.399], [1.496, 2.438, 3.023], [4.74, 2.195, 6.598], [5.377, 6.858, 9.694], [4.407, 7.87, 5.879], [2.023, 4.781, 10.524], [0.825, 10.776, 0.071], [1.827, 9.421, 2.748], [1.595, 2.644, 7.662], [10.49, 2.694, 0.316], [6.7, 5.569, 6.604], [9.127, 9.352, 1.866]], "O": [[9.097, 3.093, 4.508], [7.385, 6.311, 9.641], [5.034, 5.843, 5.023], [5.014, 7.962, 3.302], [1.953, 2.759, 9.799], [10.029, 7.125, 8.905], [9.908, 6.405, 0.98], [6.158, 0.603, 7.376], [6.43, 3.411, 6.826], [8.897, 3.122, 1.646], [7.924, 8.299, 3.268], [1.955, 7.072, 3.114], [0.899, 1.462, 1.316], [7.698, 7.487, 7.026], [0.719, 9.245, 9.489], [3.004, 9.054, 1.148], [5.062, 6.555, 7.611], [7.573, 5.836, 4.657], [8.382, 9.984, 8.18], [2.583, 0.459, 3.164], [8.981, 8.725, 10.711], [3.983, 5.38, 2.144], [0.894, 1.28, 4.929], [3.448, 3.009, 3.602], [6.637, 3.694, 10.644], [6.964, 5.375, 1.888], [1.421, 5.133, 8.536], [0.186, 9.146, 1.271], [1.025, 9.876, 6.396], [2.674, 10.928, 9.977], [0.552, 0.821, 8.291], [5.392, 0.52, 10.093], [10.819, 3.438, 6.918], [5.002, 10.554, 2.34], [9.066, 9.412, 5.583], [4.518, 2.658, 8.714], [9.186, 0.839, 6.403], [3.906, 5.389, 9.867], [7.396, 10.487, 1.626], [4.486, 0.896, 4.979], [9.926, 4.245, 10.033], [2.983, 9.158, 4.757], [1.535, 6.672, 0.429], [0.219, 9.137, 4.017], [4.029, 2.338, 1.074], [6.228, 8.857, 9.377], [10.663, 6.62, 6.038], [2.885, 0.92, 7.139], [6.215, 2.537, 2.761], [8.465, 2.186, 8.58], [3.154, 3.703, 6.476], [0.999, 4.097, 1.325], [7.17, 0.278, 4.396], [8.706, 4.89, 6.908], [6.044, 9.144, 5.528], [2.679, 6.568, 6.024], [9.98, 5.821, 3.541], [1.266, 4.421, 3.921], [9.896, 0.732, 10.556], [9.7, 0.223, 3.062], [5.303, 7.729, 0.622], [3.642, 9.194, 7.694]], "Sn": [[7.468, 10.431, 6.296], [6.333, 9.564, 3.511], [3.635, 1.682, 10.208], [9.58, 0.552, 8.589], [4.505, 1.429, 2.978], [10.369, 10.804, 4.937], [10.831, 7.745, 10.642], [1.951, 10.195, 8.186], [0.552, 5.857, 2.213], [3.709, 7.33, 1.792], [2.614, 0.134, 5.25], [8.167, 8.064, 8.917]], "Zn": [[5.17, 10.183, 8.391], [6.177, 6.43, 3.415]]}}, "run_times": ["r²SCAN response to a field in our DFT code, 4 runs (97 to 100 atoms): 28 to 35 s each on one H100."]}